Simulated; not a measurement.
{"formula": "CaIn", "space_group": "Pm-3m", "property": "surface energy and work function", "of": {"face": "(1 1 0)", "termination": "CaIn, with CaIn at 2.71 Å beneath it as cut"}, "method": {"name": "r²SCAN on a slab", "program": "dft", "known_error": "In our r²SCAN tests, work functions were 0.2 eV too low on average and up to 0.7 (37 faces of 16 crystals), and five elements' mean surface energies within 21% of measurement; compounds' are untested."}, "notes": ["The surface stress is rough: in our test on one face of a metal, it went from 0.8 to 1.9 N/m with the mesh and the thickness.", "The cut breaks 19.2 Ca–In (3.32 Å) and 9.6 Ca–Ca (3.84 Å) bonds per nm², for the two new faces together.", "The slab is bare and stoichiometric. A learned potential (PET-OMat) chose its cut and starting positions, from which r²SCAN relaxed it. A reconstruction may have been missed, and no other thickness was tried.", "The remaining notes are on the crystal's structure and ground state.", "A real form can lie above another if it is made at high pressure or temperature. DFT can also misrank two forms, as r²SCAN puts rutile above anatase, and hcp Co above bcc."], "caution": "The crystal's structure or ground state is in some doubt; see the notes after the results.", "structure": {"cell": {"a": 3.839}, "sites": [["Ca", "1a", 0, 0, 0], ["In", "1b", 0.5, 0.5, 0.5]], "relaxed_in": "r²SCAN", "starting_structure": "a calculated one from the Materials Project", "slab": {"atoms": 12, "thickness_A": 16.3, "surface_cell": {"a": 3.84, "b": 5.43, "gamma": 90.0}}}, "values": {"surface_energy_J_per_m2": 0.69, "work_function_eV": 3.17, "tensile_surface_stress_averaged_over_directions_N_per_m": 1.4, "outer_atoms_move_out_from_slab_middle_A": {"Ca": 0.26, "In": -0.12}}, "ground_state": {"method": "r²SCAN", "program": "dft", "energy_above_hull_meV_per_atom": 7, "magnetic_order": "none"}, "notes_on_the_results": {"notes": ["The remaining notes are on the crystal's structure and ground state.", "The crystal lies 7 meV per atom above another structure of this formula, one from the Materials Project in space group I4/mmm."]}, "run_times": {"this_property": ["The learned potential PET-OMat, first guess at the structure, which DFT may not use (2 atoms): 10 s on 4 vCPUs (AMD EPYC).", "The learned potential PET-OMat, screening and relaxations of candidate slabs, 3 runs (at most 112 atoms): from 16 s (1 face) to 2.1 min (8 faces) on 16 vCPUs, summing to 2.8 min.", "r²SCAN relaxation in a fixed cell (12 atoms, 70 k-points, cell with vacuum, 4 steps): 31 s on 4 vCPUs (AMD EPYC).", "r²SCAN single point, 2 runs: 11 s (2 atoms, 3,600 k-points) and 38 s (12 atoms, 150 k-points, cell with vacuum) on 4 vCPUs.", "r²SCAN relaxation in a fixed cell (8 atoms, 100 k-points, cell with vacuum, 4 steps): 69 s on 4 vCPUs (Intel Xeon).", "r²SCAN relaxation in a fixed cell, 3 runs (cell with vacuum): from 12 s (14 atoms, 49 k-points, 4 steps) to 68 s (28 atoms, 28 k-points, 5 steps) on 16 vCPUs (Intel Xeon), summing to 97 s.", "r²SCAN single point, 6 runs: from 11 s (2 atoms, 3,825 k-points) to 42 s (14 atoms, 100 k-points, cell with vacuum) on 4 vCPUs (Intel Xeon), summing to 2.7 min.", "r²SCAN single point, 2 runs (cell with vacuum): 20 s (16 atoms, 120 k-points) and 55 s (28 atoms, 60 k-points) on 16 vCPUs (Intel Xeon).", "Together these used 1.9 vCPU-hours.", "These runs were for 5 cuts of its faces together."]}}